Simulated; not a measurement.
{"formula": "CaSiO3", "space_group": "P-1", "property": "Seebeck coefficient against doping and temperature", "of": {"carriers": "holes"}, "method": {"name": "Boltzmann equation at a constant relaxation time, on r²SCAN's bands with spin–orbit coupling", "program": "The DFT code and BoltzTraP2 26.3.1"}, "notes": ["BoltzTraP2 interpolated the bands from 183 k-points that symmetry leaves distinct, and misses further points near the edges by about 2 meV.", "Each mass is that of one parabolic band with as many holes and the same conductivity or Seebeck coefficient.", "The values without an axis are for grains of all orientations side by side. In so low a symmetry the axes are the conductivity's principal ones, which are found anew at each doping and temperature.", "While one sign of carrier conducts, the coefficient depends on how the relaxation time changes with energy, and not on its length. The second set of values has scattering in proportion to the density of states, which in doped crystals missed measurements by more, nearly always falling short, and sometimes had the wrong sign.", "Doping only moves the Fermi level in the static crystal's bands, which is crude at 10²¹ per cm³. Phonon drag and polarons are left out, and whether the crystal can be so doped or so heated isn't calculated.", "The remaining notes are on the crystal's structure and ground state.", "The gap in r²SCAN is typically 20 to 30% too narrow, by our tests."], "caution": "Some of these results are doubtful; see the notes after them.", "structure": {"cell": {"a": 7.075, "b": 7.32, "c": 7.925, "alpha": 103.42, "beta": 95.33, "gamma": 90.05}, "sites": [["Ca", "2i", 0.0289, 0.2509, 0.0054], ["Ca", "2i", 0.2602, 0.9235, 0.6996], ["Ca", "2i", 0.2633, 0.4293, 0.7039], ["Si", "2i", 0.2302, 0.5462, 0.3152], ["Si", "2i", 0.2308, 0.1119, 0.3149], ["Si", "2i", 0.4434, 0.7763, 0.103], ["O", "2i", 0.0346, 0.5634, 0.1983], ["O", "2i", 0.0357, 0.036, 0.1963], ["O", "2i", 0.2348, 0.1266, 0.5183], ["O", "2i", 0.2358, 0.6328, 0.5199], ["O", "2i", 0.2724, 0.3208, 0.2801], ["O", "2i", 0.2998, 0.731, 0.9288], ["O", "2i", 0.3298, 0.2267, 0.9021], ["O", "2i", 0.4063, 0.6293, 0.2296], ["O", "2i", 0.4075, 0.9877, 0.2273]], "relaxed_in": "r²SCAN", "starting_structure": "a measured one from the Crystallography Open Database"}, "values": {"net_doping_per_cm3": [1e+18, 1e+19, 1e+20, 1e+21], "seebeck_coefficient_microvolt_per_K": {"300 K": [733, 535, 337, 141], "600 K": [798, 600, 402, 206], "900 K": [838, 640, 441, 245]}, "seebeck_coefficient_with_scattering_by_density_of_states_microvolt_per_K": {"300 K": [696, 498, 302, 125], "600 K": [776, 577, 379, 185], "900 K": [816, 618, 420, 223]}, "seebeck_coefficient_by_axis_microvolt_per_K": {"best conducting": {"300 K": [726, 528, 329, 128], "600 K": [773, 575, 376, 176], "900 K": [813, 614, 416, 232]}, "second": {"300 K": [750, 552, 355, 165], "600 K": [831, 632, 434, 240], "900 K": [861, 663, 464, 253]}, "third": {"300 K": [720, 522, 326, 146], "600 K": [814, 616, 418, 227], "900 K": [871, 673, 475, 281]}}, "conductivity_over_relaxation_time_1e18_per_ohm_m_s": {"300 K": [0.0024, 0.024, 0.24, 2.0], "600 K": [0.0016, 0.016, 0.15, 1.4], "900 K": [0.0012, 0.012, 0.12, 1.1]}, "conductivity_over_relaxation_time_by_axis_1e18_per_ohm_m_s": {"best conducting": {"300 K": [0.0045, 0.045, 0.44, 3.7], "600 K": [0.0026, 0.026, 0.25, 2.2], "900 K": [0.0018, 0.018, 0.17, 1.6]}, "second": {"300 K": [0.0022, 0.022, 0.22, 2.0], "600 K": [0.0018, 0.018, 0.18, 1.7], "900 K": [0.0016, 0.016, 0.16, 1.5]}, "third": {"300 K": [0.00043, 0.0043, 0.042, 0.32], "600 K": [0.00029, 0.0029, 0.028, 0.26], "900 K": [0.00025, 0.0025, 0.025, 0.24]}}, "fermi_level_below_the_valence_band_top_eV": {"300 K": [-0.17, -0.11, -0.05, 0.02], "600 K": [-0.39, -0.27, -0.15, -0.02], "900 K": [-0.63, -0.45, -0.27, -0.08]}, "conductivity_mass_in_electron_masses": {"300 K": [12, 12, 12, 14], "600 K": [18, 18, 18, 20], "900 K": [24, 24, 24, 25]}, "seebeck_mass_in_electron_masses": {"300 K": [6.4, 6.4, 6.3, 5.6], "600 K": [5.3, 5.3, 5.3, 5.0], "900 K": [4.8, 4.8, 4.8, 4.7]}, "highest_power_factor_over_relaxation_time_1e10_W_per_m_K2_s": {"300 K": 4.4, "600 K": 5.9, "900 K": 6.7}, "doping_at_that_power_factor_per_cm3": {"300 K": 6e+20, "600 K": 1e+21, "900 K": 1e+21}, "seebeck_coefficient_at_that_power_factor_microvolt_per_K": {"300 K": 190, "600 K": 206, "900 K": 245}, "gap_of_these_bands_eV": 5.57}, "ground_state": {"method": "r²SCAN", "program": "dft", "energy_above_hull_meV_per_atom": 0, "magnetic_order": "none"}, "notes_on_the_results": {"notes": ["The holes are so heavy that they may hop rather than move in bands, which the calculation assumes.", "The bands have a gap of 5.57 eV, against a gap of 5.57 eV without spin–orbit coupling.", "Within 0.3 eV of their top, the valence bands have maxima at the zone-boundary point k = (0.5, 0.5, −0.5) (one valley), at the zone-boundary point k = (0.5, 0.5, −0.5) (one valley, 0.08 eV lower), at the zone-boundary point k = (0, 0.5, −0.5) (one valley, 0.16 eV lower) and at the zone-boundary point k = (0.5, 0.5, −0.5) (one valley, 0.21 eV lower). Here k is in the reciprocal axes of the conventional cell. Valleys with a barrier of under 15 meV between them count as one.", "The highest power factor is sought among the dopings of 10¹⁷ to 10²¹ per cm³ that give the coefficient the carriers' own sign, and leave the Fermi level within 0.5 eV of the gap. At 600 and 900 K it is still rising at one of those limits."], "on_the_method": {"known_error": "In our only tests with gaps over 1 eV in r²SCAN, on three oxides and TiCoSb, whose gaps reach 2.2 eV, it fell short of all 14 measured coefficients, typically by a third."}}, "run_times": {"this_property": ["r²SCAN+SOC single point with band energies, 3 runs (30 atoms, 24 k-points): from 53 s (bands at 62 k-points) to 1.7 min (bands at 111 k-points) on 16 vCPUs (AMD EPYC), summing to 3.5 min.", "BoltzTraP2, band interpolation and Boltzmann transport (30 atoms, 20 bands, 183 irreducible k-points): 5 s on 4 vCPUs (AMD EPYC).", "BoltzTraP2, band interpolation and search for valleys (30 atoms, 20 bands, 183 irreducible k-points): 2 s on 4 vCPUs (AMD EPYC).", "Together these used 56 vCPU-minutes."]}}